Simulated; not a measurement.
{"formula": "HgGa2S4", "space_group": "I-4", "property": "the band gap as a Kohn–Sham gap plus an explicit derivative discontinuity", "method": {"name": "the GLLB-SC potential, starting from the crystal as relaxed in r²SCAN", "program": "GPAW 26.7.0", "run_in": "GLLB-SC", "in_general": "Kuisma and colleagues' potential (2010) models exact exchange, and jumps when an electron is added. It runs self-consistently on the ground state's structure, in any antiferromagnetic order, without spin–orbit coupling. Against measured gaps (Tran and Blaha's list, 2017), at measured cells, ours err by 0.35 eV without bias for 29 common s–p semiconductors. They average 0.8 eV too high for 19 wide-gap insulators, and 0.9 too low for four copper(I) compounds. GPAW gives the levels and the discontinuity, and our own scripts find the band edges. Any check in JDFTx uses pseudopotentials from an atomic solver of our own, since it can't read GPAW's files."}, "values": {"band_gap_in_GLLB-SC_in_eV": 2.83, "excess_of_the_least_direct_gap_over_the_band_gap_in_GLLB-SC_in_eV": 0}, "structure": {"cell": {"a": 5.588, "c": 10.26}, "sites": [["Hg", "2a", 0, 0, 0], ["Ga", "2b", 0, 0, 0.5], ["Ga", "2c", 0, 0.5, 0.25], ["S", "8g", 0.2306, 0.2269, 0.6365]], "relaxed_in": "r²SCAN", "starting_structure": "a measured one from the Crystallography Open Database"}, "notes_on_the_results": {"notes": ["Band gap in GLLB-SC, by GPAW, on the structure that r²SCAN gave: 2.83 eV, direct, at Γ.", "The Kohn–Sham levels lie 1.97 eV apart, and the derivative discontinuity raises the empty ones by 0.86 eV.", "We made the PAW file for Hg afresh with GPAW's generator, in GLLB-SC, on a finer radial grid than the supplied one's and with a smaller sphere and a weaker filter on the projectors. In GLLB-SC it's untested against an all-electron program.", "Band gap in r²SCAN itself, by our DFT code in the ground state: 2.05 eV, direct, at Γ."]}, "run_times": {"this_calculation": ["GPAW, GLLB-SC ground state and band-edge search, with the making of its PAW files (7 atoms, 4×4×4 k-mesh): 3.8 min on 4 vCPUs (AMD EPYC)."]}}